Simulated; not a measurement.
{"formula": "NaBS2", "space_group": "R-3c", "property": "large polarons", "method": {"name": "r²SCAN, by Fröhlich's model and Feynman's solution of it, from the band masses, the Born charges and the vibrations at Γ", "program": "dft", "known_error": "In our tests on six simple semiconductors and halides, the electrons' coupling lay within 20% of the value that follows from measurements in five (listed by Devreese, arXiv:cond-mat/0004497) and was half of it in CuCl (whose measured phonon we took from memory), and holes, edges of d or f bands and compounds of Pb, Bi or Po weren't tested."}, "notes": ["Masses are in electron masses, at the polar phonons' energy from each band edge, and α is the Fröhlich coupling. The model leaves out short-range forces, which can trap a carrier whatever its α.", "Here k is in the reciprocal vectors of the cell that is given.", "The remaining notes are on the crystal's structure and ground state.", "The gap in r²SCAN is typically 20 to 30% too narrow, by our tests."], "values": {"electron_frohlich_coupling": 5.52, "electron_polaron_binding_meV": null, "electron_polaron_mass_m_e": null, "hole_frohlich_coupling": 3.58, "hole_polaron_binding_meV": 92, "hole_polaron_mass_m_e": 1.9, "mean_longitudinal_polar_phonon_meV": 25}, "structure": {"cell": {"a": 15.09, "c": 7.475}, "sites": [["Na", "18e", 0.4624, 0, 0.25], ["B", "18e", 0.1182, 0, 0.25], ["S", "18e", 0.2354, 0, 0.25], ["S", "18e", 0.8764, 0, 0.25]], "relaxed_in": "r²SCAN", "starting_structure": "a measured one from the Crystallography Open Database"}, "ground_state": {"method": "r²SCAN", "program": "dft", "energy_above_hull_meV_per_atom": 3, "magnetic_order": "none"}, "notes_on_the_results": {"notes": ["ε∞ is 3.86 and ε₀ is 8.76, and 1/ε∞ − 1/ε₀, as a mean over directions, is 0.148. The longitudinal polar modes that screen most lie between 13 and 113 meV. One mean stands for them only roughly.", "Electrons, at a point near k = (0.35, 0, 0.16): the conductivity mass is 2.3, and α uses ⟨√m⟩² = 2.2. Summed over the polar modes, α is 5.52, and with a mean phonon of 25 meV the length √(ħ/2mω) is 8.3 Å. The polaron is bound by 152 meV, and its mass is 14. With the band's anisotropy, the coupling adds to the polaron's mass, to first order, as α = 6.25 would in a round band. By direction and band, the masses run from about 1.2 to 6.6 or more, so one mass stands for them only roughly. The polaron's binding and mass count as no value, since so strongly coupled a carrier may well trap itself and hop, which a large polaron's model doesn't describe.", "Holes, at Γ: the conductivity mass is 0.79, and α uses ⟨√m⟩² = 0.90. Summed over the polar modes, α is 3.58, and with a mean phonon of 25 meV the length √(ħ/2mω) is 13.2 Å. The polaron is bound by 92.3 meV, and its mass is 1.9. With the band's anisotropy, the coupling adds to the polaron's mass, to first order, as α = 3.96 would in a round band. By direction and band, the masses run from about 0.56 to 3.2 or more, so one mass stands for them only roughly.", "Each band within 0.12 eV of an edge is calculated out to 0.4 Å⁻¹ from it, and interpolated smoothly between the calculated directions. The conductivity mass is from the carriers' mean squared speed in those bands, by Boltzmann's weights. Their kT is set to two fifths of the phonons' energy, so that a parabolic band's current would be carried at that energy.", "For the coupling and the range of masses, a band is taken as a parabola in each direction, which understates α and the polaron's mass where it flattens further out. Where it doesn't reach the phonons' energy, the parabola is fitted where it comes nearest to that, and is rough. In the coupling, a split-off band counts by its Boltzmann factor at 300 K, or is left out if it's over 0.04 eV away and flat in some direction. A polaron's mass is the conductivity mass times the factor that Feynman's whole solution gives for the ellipsoid that best fits its band."]}, "run_times": {"this_property": ["r²SCAN DFPT Γ-point phonons, permittivity and Born charges with their ground state (24 atoms, 32 k-points, further k-points of its own for the field's response): 1.8 min on 16 vCPUs (Intel Xeon).", "r²SCAN single point with band energies, 2 runs (24 atoms, 3×3×3 k-mesh): 10 s (bands at 56 k-points) and 23 s (bands at 203 k-points) on 16 vCPUs (AMD EPYC).", "r²SCAN single point with band energies (24 atoms, 3×3×3 k-mesh, bands at 6 k-points): 27 s on 4 vCPUs (Intel Xeon).", "Together these used 39 vCPU-minutes."]}}